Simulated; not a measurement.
{"formula": "Cu2CdSnS4", "space_group": "I-42m", "property": "core-level binding energy in X-ray photoemission", "of": {"line": "Sn 3d5/2"}, "method": {"name": "HSE06 without the valence electrons' spin–orbit coupling, with a core electron taken out of one atom in a supercell of 64 atoms, and the valence electrons relaxed (ΔSCF)", "program": "dft", "known_error": "In our tests without moments, this calculation in HSE06 put 15 measured lines of elements past Ti too low by 0.4 to 2.8 eV, so only differences between one element's crystals should be set against measurements."}, "notes": ["The hole leaves the supercell charged. The DFT code adds 0.19 eV for its periodic images, with the electrons' permittivity of 9.4 to 10.9 that it gives in r²SCAN.", "Counted from the valence band's top, an energy tells as much of that top as of the atom's charge, and a spectrum that is counted from the Fermi level would lie higher.", "The energies are the calculation's own, with no measured line to set their scale. In the supercell, the DFT code's search for a lower state of the electrons was off. Satellites, vibrations and surfaces are left out.", "The remaining notes are on the crystal's structure and ground state.", "r²SCAN puts Cu's and Ag's filled d levels too high, so such a compound's gap is typically 0.6 to 1.1 eV too narrow, and can close."], "values": {"binding_energy_from_the_valence_band_top_eV": 483.28, "counted_from": "the valence band's top"}, "structure": {"cell": {"a": 5.582, "c": 10.882}, "sites": [["Cu", "4d", 0, 0.5, 0.25], ["Cd", "2a", 0, 0, 0], ["Sn", "2b", 0, 0, 0.5], ["S", "8i", 0.2416, 0.2416, 0.3603]], "relaxed_in": "r²SCAN", "starting_structure": "a calculated one from the Materials Project"}, "ground_state": {"method": "r²SCAN", "program": "dft", "energy_above_hull_meV_per_atom": 6, "magnetic_order": "none"}, "notes_on_the_results": {"notes": ["The same calculation in plain r²SCAN gives 486.13 eV. Part of that difference is the core's own, and alike in all of the element's crystals."]}, "run_times": {"this_property": ["HSE06 single point (8 atoms, 72 k-points): 21 s on 16 vCPUs (AMD EPYC).", "r²SCAN DFPT permittivity and Born charges with their ground state (8 atoms, 200 k-points, 10×10×10 k-mesh for the density and further k-points of its own for the field's response): 50 s on 16 vCPUs (AMD EPYC).", "pydefect, image-charge correction: 2 s on 4 vCPUs (AMD EPYC).", "HSE06 ΔSCF core-level binding energy from a ground state and a spin-polarised core-hole run (64 atoms, 9 k-points): 43 min on 32 vCPUs (AMD EPYC).", "r²SCAN single point (8 atoms, 72 k-points): 10 s on 4 vCPUs (AMD EPYC).", "r²SCAN ΔSCF core-level binding energy from a ground state and a spin-polarised core-hole run (64 atoms, 9 k-points): 2.0 min on 16 vCPUs (AMD EPYC).", "Together these used 24 vCPU-hours."]}}